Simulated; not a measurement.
{"material": "NiSb₂ on O-terminated diamond(111)", "family": "contacts to diamond", "design": {"semiconductor": "diamond", "face": "(111)", "contact": "NiSb2", "termination": "O"}, "name": "NiSb₂ on O-terminated diamond(111)", "semiconductor": "diamond", "semiconductor_face": "(111)", "contact": "NiSb2", "contact_structure": "relaxed from COD 9012553", "contact_space_group": "Pnnm", "spin": "none, so any magnetic order is left out", "terminating_element": "O", "segregated_element": null, "method": "Periodic cells of alternating semiconductor and contact, each with two interfaces and its own orientation of the contact, which takes the strain. The learned potential PET-MAD chose each cell's endings and arrangement. Our DFT code then relaxed all but the semiconductor's middle in r²SCAN (PAW, 480 eV). A barrier joins r²SCAN's Fermi level to the bulk's HSE06 band edges through the electrostatic potential in that middle, with spin–orbit coupling in the valence edge. It and the interface energy are means of the cell's two interfaces. The interface energy is against the bulk semiconductor and the strained contact, whose strain energy is the learned potential's, at the chemical potentials given, which are in the middle of any range that is left free, and against the pure element for any added atoms. That with no reservoir has each cell at the potentials that favour it least, of those that the two crystals allow. A relaxation has settled once its forces are under 0.12 eV/Å and the next step promises under 0.03 eV, or once they are under 0.35 eV/Å and two steps have gained under 0.03 eV.", "check_against_measurements": {"summary": "This method failed its comparison with measurements on such contacts. Against published hole barriers of 38 contacts on bare or terminated diamond, it was 0.62 eV off (root mean square), and 0.31 eV too high on average. The difference between two contacts or terminations was 0.66 eV off, which ties with the 0.67 eV of predicting none. Compounds and interface energies are unchecked. That comparison came before terminated faces were made to keep their order, and a rerun of most of those cases was no better. The calculated gap is 5.30 eV, against a measured 5.47 (as quoted by Baumann and Nemanich, Journal of Applied Physics 83, 2072, 1998). So these values are this method's, and aren't known to be a real contact's.", "properties": {}}, "notes": ["with one cell, the barrier is that of the arrangement found, and another search could give a different one", "the interface energy includes the added atoms' binding, against their own gas or crystal, so it can be negative", "every interface is clean and at 0 K; the search lets the outer 3 to 4 Å of each crystal mix, which for a reactive metal can take up most or all of the contact, as that may be only 11 Å thick", "the search is short and can miss the lowest arrangement, and the barriers have no image lowering or band bending", "the k-mesh is shifted to leave out the zone's centre, so states at a band's very edge aren't sampled; a negative barrier means that the Fermi level lies in the band, and its size is rough", "VASP supplied the band edges' small steps from the k-mesh to the true extrema, and the spin–orbit shift", "each face has one terminating atom for each of its outer atoms, and the search favoured arrangements that keep that layer on it under the contact"], "electron_barrier_eV": 4.26, "hole_barrier_eV": 1.03, "hse06_band_gap_eV": 5.3, "interface_energy_J_per_m2": -1.55, "interface_energy_with_no_reservoir_J_per_m2": -1.46, "values_are": "means over the cells", "cells_without_a_result": 0, "barrier_standard_error_eV": 0.52, "barrier_standard_error_is": "from the 0.52 eV by which such a contact's cells usually scatter", "chemical_potentials_against_the_elements_eV": {"C": 0.0, "Ni": -0.29, "Sb": -0.15}, "cells": [{"contact_face": "(100)", "contact_strains_percent": [3.7, -2.4], "area_angstrom2": 49.4, "formula": "C198Ni10O18Sb24", "electron_barrier_eV": 4.26, "hole_barrier_eV": 1.03, "interface_energy_J_per_m2": -1.55, "k_mesh": [4, 4, 1], "largest_force_eV_per_angstrom": 0.22, "relaxation_settled": true, "thickest_mixed_layer_angstrom": 0.0, "contact_atoms": 34, "contact_atoms_over_3.6_angstrom_from_the_semiconductors": 26, "structure_from_the_learned_potential": {"lattice_angstrom": [[7.553, 0.0, 0.0], [-3.777, 6.541, 0.0], [-2.326, -1.583, 39.664]], "species": ["Sb", "Sb", "Sb", "Sb", "Ni", "Ni", "Sb", "Sb", "Sb", "Sb", "O", "O", "O", "O", "O", "O", "O", "O", "O", "C", "C", "C", "C", "C", "C", "C", "C", "C", "C", "C", "C", "C", "C", "C", "C", "C", "C", "C", "C", "C", "C", "C", "C", "C", "C", "C", "C", "C", "C", "C", "C", "C", "C", "C", "C", "C", "C", "C", "C", "C", "C", "C", "C", "C", "C", "C", "C", "C", "C", "C", "C", "C", "C", "C", "C", "C", "C", "C", "C", "C", "C", "C", "C", "C", "C", "C", "C", "C", "C", "C", "C", "C", "C", "C", "C", "C", "C", "C", "C", "C", "C", "C", "C", "C", "C", "C", "C", "C", "C", "C", "C", "C", "C", "C", "C", "C", "C", "C", "C", "C", "C", "C", "C", "C", "C", "C", "C", "C", "C", "C", "C", "C", "C", "C", "C", "C", "C", "C", "C", "C", "C", "C", "C", "C", "C", "C", "C", "C", "C", "C", "C", "C", "C", "C", "C", "C", "C", "C", "C", "C", "C", "C", "C", "C", "C", "C", "C", "C", "C", "C", "C", "C", "C", "C", "C", "C", "C", "C", "C", "C", "C", "C", "C", "C", "C", "C", "C", "C", "C", "C", "C", "C", "C", "C", "C", "C", "C", "C", "C", "C", "C", "C", "C", "C", "C", "C", "C", "C", "C", "C", "C", "C", "C", "C", "C", "C", "C", "O", "O", "O", "O", "O", "O", "O", "O", "O", "Sb", "Sb", "Sb", "Sb", "Ni", "Ni", "Sb", "Sb", "Sb", "Sb", "Ni", "Ni", "Sb", "Sb", "Sb", "Sb", "Ni", "Ni", "Sb", "Sb", "Sb", "Sb", "Ni", "Ni"], "cartesian_positions_angstrom": [[-2.778, 5.787, -16.296], [-0.857, 2.57, -16.168], [0.935, 5.766, -15.674], [2.835, 2.552, -15.685], [6.764, 0.433, -14.807], [4.91, 3.694, -14.775], [1.248, 1.243, -13.514], [-0.969, 5.036, -13.282], [3.434, 5.044, -13.221], [5.097, 1.557, -13.14], [2.532, 0.037, -11.966], [-2.526, 4.375, -11.949], [1.261, 6.493, -11.952], [0.005, 0.03, -11.934], [3.702, 2.23, -11.93], [1.264, 2.268, -11.915], [-1.16, 2.257, -11.905], [0.089, 4.3, -11.905], [2.406, 4.277, -11.868], [-1.252, 6.544, -10.549], [5.039, 0.003, -10.547], [3.773, 2.184, -10.539], [1.261, 2.172, -10.542], [-2.517, 4.367, -10.527], [3.776, 6.538, -10.526], [-1.25, 2.192, -10.523], [0.001, 4.358, -10.526], [2.51, 4.358, -10.5], [3.78, 0.727, -10.026], [1.26, 0.721, -10.026], [-1.257, 5.095, -10.028], [6.296, 0.731, -10.022], [3.779, 5.088, -10.011], [5.034, 2.91, -10.018], [1.254, 5.093, -9.998], [2.515, 2.905, -9.993], [0.006, 2.904, -10.0], [3.783, 0.73, -8.482], [1.26, 0.73, -8.478], [5.033, 2.915, -8.479], [-1.259, 5.085, -8.482], [1.254, 5.099, -8.467], [6.292, 0.723, -8.481], [3.784, 5.091, -8.472], [0.007, 2.908, -8.472], [2.518, 2.898, -8.463], [-2.51, 5.82, -7.962], [-0.004, 1.454, -7.963], [5.039, 1.46, -7.965], [2.523, 1.446, -7.957], [2.522, 5.814, -7.956], [-0.008, 5.82, -7.96], [-1.257, 3.632, -7.959], [3.775, 3.636, -7.955], [1.263, 3.64, -7.954], [-2.514, 5.814, -6.422], [0.002, 1.452, -6.422], [5.036, 1.453, -6.422], [2.519, 1.452, -6.418], [2.518, 5.816, -6.415], [-1.259, 3.637, -6.418], [3.781, 3.637, -6.416], [0.0, 5.818, -6.419], [1.26, 3.636, -6.414], [-1.258, 2.18, -5.909], [3.778, 2.181, -5.906], [-0.0, 4.365, -5.906], [1.258, 6.543, -5.903], [0.004, -0.0, -5.908], [-2.515, 4.364, -5.9], [2.52, 4.362, -5.902], [-1.258, 6.542, -5.906], [1.26, 2.18, -5.908], [-1.258, 2.18, -4.368], [-0.002, 4.364, -4.368], [3.776, 2.182, -4.366], [0.003, 0.001, -4.37], [2.518, 4.361, -4.364], [5.035, 4.364, -4.362], [2.518, -0.001, -4.37], [5.032, 0.0, -4.365], [1.257, 2.18, -4.369], [5.037, 2.908, -3.855], [3.775, 5.09, -3.853], [6.295, 0.725, -3.856], [-0.001, 2.911, -3.855], [-1.258, 5.09, -3.852], [1.262, 0.726, -3.852], [2.516, 2.907, -3.853], [1.258, 5.087, -3.855], [3.774, 0.728, -3.854], [5.036, 2.907, -2.313], [3.777, 5.088, -2.313], [6.294, 0.727, -2.313], [0.0, 2.907, -2.313], [-1.259, 5.088, -2.313], [1.259, 0.727, -2.313], [2.518, 2.907, -2.313], [1.259, 5.088, -2.313], [3.777, 0.727, -2.313], [-1.259, 3.634, -1.799], [-2.518, 5.814, -1.799], [0.0, 1.454, -1.799], [1.259, 3.634, -1.799], [0.0, 5.814, -1.799], [2.518, 1.454, -1.799], [3.777, 3.634, -1.799], [2.518, 5.814, -1.799], [5.036, 1.454, -1.799], [-1.259, 3.634, -0.257], [-2.518, 5.814, -0.257], [0.0, 1.454, -0.257], [1.259, 3.634, -0.257], [0.0, 5.814, -0.257], [2.518, 1.454, -0.257], [3.777, 3.634, -0.257], [2.518, 5.814, -0.257], [5.036, 1.454, -0.257], [0.0, 4.361, 0.257], [-1.259, 6.541, 0.257], [1.259, 2.18, 0.257], [2.518, 4.361, 0.257], [1.259, 6.541, 0.257], [3.777, 2.18, 0.257], [5.036, 4.361, 0.257], [0.0, 0.0, 0.257], [-1.259, 2.18, 0.257], [0.0, 4.361, 1.799], [-1.259, 6.541, 1.799], [1.259, 2.18, 1.799], [2.518, 4.361, 1.799], [1.259, 6.541, 1.799], [3.777, 2.18, 1.799], [5.036, 4.361, 1.799], [0.0, 0.0, 1.799], [-1.259, 2.18, 1.799], [1.259, 5.088, 2.313], [3.777, 0.727, 2.313], [2.518, 2.907, 2.313], [3.777, 5.088, 2.313], [6.294, 0.727, 2.313], [5.036, 2.907, 2.313], [-1.259, 5.088, 2.313], [1.259, 0.727, 2.313], [0.0, 2.907, 2.313], [1.258, 5.088, 3.855], [3.777, 0.725, 3.853], [2.516, 2.904, 3.856], [3.776, 5.086, 3.854], [6.292, 0.727, 3.856], [5.038, 2.91, 3.854], [-1.258, 5.088, 3.852], [1.26, 0.727, 3.854], [-0.003, 2.908, 3.853], [-2.517, 5.814, 4.363], [2.519, 1.451, 4.37], [1.257, 3.634, 4.367], [0.0, 1.454, 4.366], [3.776, 3.633, 4.366], [-1.258, 3.637, 4.37], [5.032, 1.456, 4.366], [-0.001, 5.814, 4.369], [2.518, 5.813, 4.369], [-2.515, 5.814, 5.901], [2.516, 1.451, 5.908], [3.777, 3.632, 5.905], [5.037, 1.454, 5.904], [-0.003, 1.45, 5.903], [-1.261, 3.634, 5.908], [-0.003, 5.813, 5.908], [1.258, 3.63, 5.908], [2.52, 5.812, 5.909], [6.295, 2.18, 6.42], [-2.519, 4.364, 6.42], [-1.261, 6.54, 6.426], [3.781, 6.538, 6.418], [-0.001, 4.36, 6.421], [3.776, 2.177, 6.419], [1.256, 2.175, 6.419], [2.517, 4.357, 6.424], [1.258, 6.54, 6.416], [-1.267, 2.178, 7.958], [5.037, 4.364, 7.96], [0.0, 4.355, 7.961], [-3.775, 6.533, 7.959], [-1.266, 6.54, 7.967], [1.263, 2.18, 7.958], [3.778, 2.174, 7.959], [5.039, 0.001, 7.956], [2.513, 4.359, 7.968], [5.03, 2.914, 8.476], [-0.003, 2.899, 8.468], [6.302, 0.72, 8.472], [-1.258, 5.087, 8.483], [3.775, 0.719, 8.474], [1.253, 0.727, 8.48], [1.254, 5.091, 8.48], [2.522, 2.903, 8.481], [3.775, 5.082, 8.482], [5.033, 2.91, 10.004], [-0.004, 2.906, 9.995], [6.296, 0.718, 10.002], [3.78, 0.726, 10.012], [1.26, 5.084, 10.023], [-1.261, 5.092, 10.032], [2.519, 2.902, 10.021], [1.26, 0.723, 10.028], [3.776, 5.086, 10.029], [5.044, 1.457, 10.505], [1.25, 3.622, 10.521], [-0.002, 1.453, 10.525], [0.001, 5.818, 10.528], [2.522, 1.445, 10.528], [3.775, 3.632, 10.543], [-1.258, 3.636, 10.536], [2.518, 5.809, 10.552], [-2.523, 5.814, 10.551], [5.16, 1.534, 11.871], [-0.093, 1.511, 11.904], [1.157, 3.558, 11.905], [-1.261, 3.53, 11.912], [3.842, 3.587, 11.938], [-0.004, 5.796, 11.944], [2.516, 5.875, 11.956], [2.521, 1.443, 11.95], [-2.54, 5.789, 11.983], [2.435, 4.275, 13.141], [4.089, 0.822, 13.218], [0.928, 0.814, 13.324], [-1.297, 4.625, 13.456], [2.606, 2.162, 14.775], [0.737, 5.42, 14.79], [4.674, 3.322, 15.678], [2.79, 6.634, 15.662], [0.814, 3.29, 16.155], [2.744, 0.064, 16.293], [-3.079, 5.408, 17.192], [-1.182, 2.145, 17.22], [2.45, 4.242, 18.323], [4.389, 0.997, 18.398], [0.566, 0.959, 18.711], [-1.332, 4.25, 18.708], [2.59, 2.142, 19.827], [0.702, 5.412, 19.827], [4.614, 3.324, 20.95], [6.512, 0.031, 20.95], [0.793, 3.288, 21.258], [2.731, 0.038, 21.331], [-3.069, 5.42, 22.472], [-1.186, 2.138, 22.437]]}, "structure_relaxed_in_r2scan": {"lattice_angstrom": [[7.553, 0.0, 0.0], [-3.777, 6.541, 0.0], [-2.269, -1.381, 39.736]], "species": ["Sb", "Sb", "Sb", "Sb", "Ni", "Ni", "Sb", "Sb", "Sb", "Sb", "O", "O", "O", "O", "O", "O", "O", "O", "O", "C", "C", "C", "C", "C", "C", "C", "C", "C", "C", "C", "C", "C", "C", "C", "C", "C", "C", "C", "C", "C", "C", "C", "C", "C", "C", "C", "C", "C", "C", "C", "C", "C", "C", "C", "C", "C", "C", "C", "C", "C", "C", "C", "C", "C", "C", "C", "C", "C", "C", "C", "C", "C", "C", "C", "C", "C", "C", "C", "C", "C", "C", "C", "C", "C", "C", "C", "C", "C", "C", "C", "C", "C", "C", "C", "C", "C", "C", "C", "C", "C", "C", "C", "C", "C", "C", "C", "C", "C", "C", "C", "C", "C", "C", "C", "C", "C", "C", "C", "C", "C", "C", "C", "C", "C", "C", "C", "C", "C", "C", "C", "C", "C", "C", "C", "C", "C", "C", "C", "C", "C", "C", "C", "C", "C", "C", "C", "C", "C", "C", "C", "C", "C", "C", "C", "C", "C", "C", "C", "C", "C", "C", "C", "C", "C", "C", "C", "C", "C", "C", "C", "C", "C", "C", "C", "C", "C", "C", "C", "C", "C", "C", "C", "C", "C", "C", "C", "C", "C", "C", "C", "C", "C", "C", "C", "C", "C", "C", "C", "C", "C", "C", "C", "C", "C", "C", "C", "C", "C", "C", "C", "C", "C", "C", "C", "C", "C", "C", "O", "O", "O", "O", "O", "O", "O", "O", "O", "Sb", "Sb", "Sb", "Sb", "Ni", "Ni", "Sb", "Sb", "Sb", "Sb", "Ni", "Ni", "Sb", "Sb", "Sb", "Sb", "Ni", "Ni", "Sb", "Sb", "Sb", "Sb", "Ni", "Ni"], "cartesian_positions_angstrom": [[-2.786, 5.677, -16.313], [-0.823, 2.447, -16.199], [0.991, 5.643, -15.744], [2.846, 2.423, -15.729], [6.788, 0.337, -14.818], [4.93, 3.56, -14.822], [1.325, 1.084, -13.399], [-0.914, 4.97, -13.42], [3.508, 4.946, -13.213], [5.131, 1.518, -13.134], [2.532, 0.012, -11.959], [-2.519, 4.365, -11.944], [1.266, 6.486, -11.95], [0.0, 0.014, -11.941], [3.726, 2.224, -11.951], [1.254, 2.269, -11.918], [-1.152, 2.246, -11.91], [0.066, 4.314, -11.923], [2.39, 4.29, -11.878], [-1.261, 6.55, -10.544], [5.031, 0.007, -10.556], [3.772, 2.185, -10.556], [1.251, 2.179, -10.547], [-2.528, 4.366, -10.537], [3.772, 6.544, -10.53], [-1.256, 2.192, -10.534], [-0.015, 4.366, -10.553], [2.5, 4.359, -10.517], [3.778, 0.731, -10.028], [1.258, 0.726, -10.027], [-1.266, 5.093, -10.031], [6.293, 0.732, -10.02], [3.773, 5.09, -10.02], [5.033, 2.91, -10.022], [1.25, 5.094, -10.014], [2.516, 2.903, -10.012], [-0.0, 2.91, -10.008], [3.775, 0.73, -8.482], [1.258, 0.732, -8.482], [5.032, 2.913, -8.482], [-1.262, 5.092, -8.484], [1.253, 5.094, -8.481], [6.292, 0.728, -8.48], [3.774, 5.09, -8.48], [0.002, 2.91, -8.476], [2.515, 2.905, -8.478], [-2.52, 5.819, -7.967], [-0.002, 1.455, -7.965], [5.035, 1.458, -7.969], [2.518, 1.455, -7.963], [2.515, 5.816, -7.963], [-0.002, 5.817, -7.964], [-1.258, 3.636, -7.966], [3.773, 3.635, -7.962], [1.259, 3.639, -7.961], [-2.519, 5.817, -6.424], [-0.001, 1.455, -6.424], [5.035, 1.456, -6.427], [2.516, 1.453, -6.422], [2.517, 5.819, -6.423], [-1.262, 3.639, -6.424], [3.776, 3.637, -6.422], [-0.003, 5.819, -6.423], [1.258, 3.636, -6.422], [-1.26, 2.183, -5.912], [3.776, 2.181, -5.911], [-0.002, 4.364, -5.911], [1.257, 6.544, -5.911], [-0.0, 0.002, -5.909], [-2.519, 4.365, -5.905], [2.517, 4.364, -5.91], [-1.261, 6.542, -5.907], [1.258, 2.181, -5.909], [-1.26, 2.181, -4.37], [0.001, 4.364, -4.369], [3.778, 2.182, -4.369], [-0.002, 0.002, -4.367], [2.516, 4.362, -4.369], [5.033, 4.362, -4.364], [2.518, -0.0, -4.366], [5.034, 0.001, -4.37], [1.256, 2.184, -4.368], [5.036, 2.908, -3.854], [3.774, 5.089, -3.854], [6.292, 0.728, -3.854], [-0.003, 2.91, -3.855], [-1.259, 5.087, -3.854], [1.259, 0.729, -3.855], [2.518, 2.908, -3.855], [1.259, 5.09, -3.854], [3.776, 0.729, -3.854], [5.036, 2.907, -2.313], [3.777, 5.088, -2.313], [6.294, 0.727, -2.313], [0.0, 2.907, -2.313], [-1.259, 5.088, -2.313], [1.259, 0.727, -2.313], [2.518, 2.907, -2.313], [1.259, 5.088, -2.313], [3.777, 0.727, -2.313], [-1.259, 3.634, -1.799], [-2.518, 5.814, -1.799], [0.0, 1.454, -1.799], [1.259, 3.634, -1.799], [0.0, 5.814, -1.799], [2.518, 1.454, -1.799], [3.777, 3.634, -1.799], [2.518, 5.814, -1.799], [5.036, 1.454, -1.799], [-1.259, 3.634, -0.257], [-2.518, 5.814, -0.257], [0.0, 1.454, -0.257], [1.259, 3.634, -0.257], [0.0, 5.814, -0.257], [2.518, 1.454, -0.257], [3.777, 3.634, -0.257], [2.518, 5.814, -0.257], [5.036, 1.454, -0.257], [0.0, 4.361, 0.257], [-1.259, 6.541, 0.257], [1.259, 2.18, 0.257], [2.518, 4.361, 0.257], [1.259, 6.541, 0.257], [3.777, 2.18, 0.257], [5.036, 4.361, 0.257], [0.0, 0.0, 0.257], [-1.259, 2.18, 0.257], [0.0, 4.361, 1.799], [-1.259, 6.541, 1.799], [1.259, 2.18, 1.799], [2.518, 4.361, 1.799], [1.259, 6.541, 1.799], [3.777, 2.18, 1.799], [5.036, 4.361, 1.799], [0.0, 0.0, 1.799], [-1.259, 2.18, 1.799], [1.259, 5.088, 2.313], [3.777, 0.727, 2.313], [2.518, 2.907, 2.313], [3.777, 5.088, 2.313], [6.294, 0.727, 2.313], [5.036, 2.907, 2.313], [-1.259, 5.088, 2.313], [1.259, 0.727, 2.313], [0.0, 2.907, 2.313], [1.26, 5.085, 3.854], [3.777, 0.725, 3.854], [2.518, 2.906, 3.854], [3.775, 5.085, 3.853], [6.295, 0.725, 3.855], [5.037, 2.905, 3.855], [-1.257, 5.084, 3.854], [1.26, 0.725, 3.855], [-0.0, 2.906, 3.855], [-2.518, 5.811, 4.364], [2.519, 1.453, 4.368], [1.259, 3.632, 4.369], [0.001, 1.453, 4.369], [3.778, 3.632, 4.367], [-1.259, 3.632, 4.371], [5.035, 1.452, 4.368], [0.001, 5.812, 4.367], [2.518, 5.812, 4.368], [-2.518, 5.813, 5.904], [2.516, 1.449, 5.91], [3.777, 3.632, 5.908], [5.035, 1.45, 5.909], [0.003, 1.45, 5.911], [-1.257, 3.63, 5.913], [-0.002, 5.812, 5.908], [1.258, 3.631, 5.911], [2.52, 5.811, 5.91], [6.295, 2.175, 6.422], [-2.517, 4.361, 6.421], [-1.26, 6.537, 6.426], [3.779, 6.538, 6.424], [0.001, 4.359, 6.426], [3.775, 2.177, 6.42], [1.261, 2.177, 6.426], [2.518, 4.357, 6.423], [1.259, 6.537, 6.421], [-1.26, 2.18, 7.961], [5.038, 4.357, 7.962], [-0.002, 4.355, 7.968], [-3.778, 6.535, 7.965], [-1.258, 6.54, 7.968], [1.262, 2.177, 7.968], [3.775, 2.176, 7.96], [5.039, -0.004, 7.96], [2.516, 4.359, 7.965], [5.032, 2.906, 8.476], [0.0, 2.899, 8.479], [6.299, 0.724, 8.474], [-1.259, 5.086, 8.485], [3.782, 0.722, 8.48], [1.257, 0.721, 8.482], [1.258, 5.086, 8.482], [2.522, 2.905, 8.48], [3.779, 5.08, 8.481], [5.034, 2.91, 10.01], [-0.0, 2.903, 10.011], [6.302, 0.718, 10.008], [3.779, 0.724, 10.02], [1.258, 5.083, 10.022], [-1.26, 5.087, 10.031], [2.518, 2.902, 10.02], [1.262, 0.718, 10.028], [3.774, 5.084, 10.027], [5.053, 1.454, 10.514], [1.256, 3.622, 10.534], [0.012, 1.444, 10.55], [0.003, 5.812, 10.532], [2.524, 1.445, 10.534], [3.778, 3.629, 10.554], [-1.254, 3.632, 10.548], [2.52, 5.808, 10.557], [-2.519, 5.805, 10.544], [5.163, 1.521, 11.877], [-0.068, 1.498, 11.92], [1.153, 3.568, 11.91], [-1.252, 3.542, 11.919], [3.825, 3.591, 11.949], [0.0, 5.802, 11.942], [2.508, 5.873, 11.952], [2.515, 1.449, 11.942], [-2.528, 5.802, 11.961], [2.42, 4.296, 13.134], [4.04, 0.866, 13.21], [0.904, 0.831, 13.416], [-1.33, 4.719, 13.405], [2.605, 2.244, 14.82], [0.748, 5.469, 14.817], [4.692, 3.38, 15.722], [2.77, 6.702, 15.739], [0.801, 3.355, 16.19], [2.766, 0.127, 16.309], [-3.042, 5.475, 17.233], [-1.182, 2.198, 17.285], [2.482, 4.308, 18.377], [4.403, 1.044, 18.442], [0.614, 1.022, 18.74], [-1.29, 4.32, 18.737], [2.632, 2.209, 19.864], [0.744, 5.479, 19.864], [4.649, 3.395, 20.99], [6.553, 0.097, 20.994], [0.862, 3.374, 21.29], [2.78, 0.109, 21.351], [-3.023, 5.485, 22.497], [-1.107, 2.221, 22.444]]}}], "notes_on_the_results": {"notes": ["the search could add or remove atoms at the chemical potentials given, as if from a reservoir, and the interface energy includes what that gained; had the two crystals been their only source, with pure elements left over, the same cells would give −1.46 J/m², or less if those elements reacted in turn"]}, "run_times": ["structure search with the learned potential PET-MAD (250 atoms): 1,509 s on 16 vCPUs (AMD EPYC).", "r²SCAN relaxation in our DFT code (250 atoms): 394 s on 16 vCPUs (AMD EPYC).", "r²SCAN single point in our DFT code (250 atoms): 1,657 s on 16 vCPUs (Intel Xeon)."]}